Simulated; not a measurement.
{"formula": "Pd3CuSb", "space_group": "P2_1/m", "property": "orbital make-up of the electronic states", "method": {"name": "r²SCAN, with Löwdin's projections of the states", "program": "our DFT code", "known_error": "In our tests on 61 crystals, our DFT code and VASP agreed within 0.05 eV on a centre and 1 point on a share nine times in ten, but another choice of orbitals often changes a share by 10 to 60% of itself, and typically moves a centre by 0.1 eV, or by 0.3 for an early metal's d and 0.7 for a metal's p."}, "notes": ["Our DFT code projects the states on free atoms' orbitals, made orthogonal by Löwdin's method, and our own script averages over energy, so counts and shares are approximate.", "A shell's centre is the mean energy of the middle 80% of its filled states, over all its element's atoms, and its marks are the means around their 10% and 90% points. Its count includes its share of the bonds, so a formally empty shell has one too.", "Energies are from the Fermi level, and states are counted down to −12 eV, or −17 for Sb 5s and Sb 5p. A shell may have gaps between its marks, so its centre is a mean and needn't be a level. Weight in a distant band can pull a mark far out, and the centre too.", "Densities of states are of both spins, and are converged to about 5%, except beside narrow peaks and in dips. Those at the Fermi level are averaged over about 0.1 eV, so beside a steep edge they take in its tail.", "The rest of the states lies in shells that aren't named, such as most elements' outer s, or in no orbital, as between the atoms. Most metals' empty p shells aren't projected on, so their neighbours' counts and shares take in part of that weight.", "These states are calculated without spin–orbit coupling, which would split Sb 5p."], "structure": {"cell": {"a": 5.275, "b": 4.342, "c": 7.166, "beta": 108.92}, "sites": [["Pd", "2e", 0.1624, 0.25, 0.4888], ["Pd", "2e", 0.3144, 0.25, 0.9216], ["Pd", "2e", 0.7275, 0.25, 0.7289], ["Cu", "2e", 0.9714, 0.25, 0.1041], ["Sb", "2e", 0.6099, 0.25, 0.3029]], "relaxed_in": "r²SCAN", "starting_structure": "a calculated one from the Alexandria database"}, "values": {"filled_shells": {"Pd 4d": {"electrons_per_atom": 9.4, "centre_eV": -3.04, "lower_mark_eV": -5.1, "upper_mark_eV": -1.3}, "Cu 3d": {"electrons_per_atom": 9.8, "centre_eV": -2.49, "lower_mark_eV": -4.1, "upper_mark_eV": -1.3}, "Sb 5s": {"electrons_per_atom": 1.6, "centre_eV": -10.28, "lower_mark_eV": -11.5, "upper_mark_eV": -2.4}, "Sb 5p": {"electrons_per_atom": 3.3, "centre_eV": -4.67, "lower_mark_eV": -6.5, "upper_mark_eV": -1.0}}, "states_at_the_fermi_level_per_eV_per_atom": 0.28, "mean_states_per_eV_per_atom_in_ranges_from_the_fermi_level": {"−1.5 to 0 eV": 0.87, "−0.3 to 0 eV": 0.3, "0 to 0.3 eV": 0.29, "0 to 1.5 eV": 0.35}, "shares_at_the_fermi_level_percent": {"Pd 4d": 45, "Sb 5p": 26, "Cu 3d": 8, "Sb 5s": 5, "the rest": 17}, "states_at_the_fermi_level_per_eV_per_atom_of_its_element": {"Pd 4d": 0.21, "Cu 3d": 0.11, "Sb 5s": 0.071, "Sb 5p": 0.36}}, "ground_state": {"method": "r²SCAN", "program": "our DFT code", "energy_above_hull_meV_per_atom": 49, "magnetic_order": "none"}, "notes_on_the_results": {"notes": ["Within 1.5 eV of the Fermi level the density of states, per eV and atom and averaged over about 0.1 eV, is highest (2.07) at −1.35 eV. Within 1.5 eV of the Fermi level it is lowest (0.28) at +0.05 eV."]}, "run_times": {"this_property": ["Our DFT code, r²SCAN single point with density of states (10 atoms, 336 k-points, 1,950-point k-mesh for the density of states): 52 s on 16 vCPUs (Intel Xeon)."]}}